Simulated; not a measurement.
{"formula": "CaAlH5", "space_group": "P2_1/c", "property": "effective masses", "method": {"name": "r²SCAN without spin–orbit coupling or phonons, as the bare bands' conductivity masses, averaged over each edge's carriers at 300 K", "program": "The DFT code and BoltzTraP2 26.3.1", "known_error": "In our tests against HSE06 with spin–orbit coupling, r²SCAN's mean masses were 8% off for the electrons of 12 semiconductors and 13% off for the holes of nine, which were mostly too light."}, "notes": ["A carrier's mass is the harmonic mean over directions.", "The distance to the next band is the least at one k-point, among the states within 0.1 eV of the edge.", "Coordinates of k are in the reciprocal axes of the conventional cell.", "The remaining notes are on the crystal's structure and ground state.", "The gap in r²SCAN is typically 20 to 30% too narrow, by our tests."], "structure": {"cell": {"a": 8.309, "b": 6.901, "c": 12.346, "beta": 128.4}, "sites": [["Ca", "4e", 0.1595, 0.2296, 0.3497], ["Ca", "4e", 0.2815, 0.7693, 0.0433], ["Al", "4e", 0.2863, 0.2196, 0.6579], ["Al", "4e", 0.3059, 0.6921, 0.3106], ["H", "4e", 0.0612, 0.2137, 0.6308], ["H", "4e", 0.111, 0.7115, 0.1395], ["H", "4e", 0.1503, 0.5639, 0.3359], ["H", "4e", 0.1957, 0.6135, 0.8373], ["H", "4e", 0.2356, 0.057, 0.5381], ["H", "4e", 0.2281, 0.0979, 0.0461], ["H", "4e", 0.3842, 0.0296, 0.7875], ["H", "4e", 0.389, 0.1444, 0.3027], ["H", "4e", 0.4531, 0.6965, 0.7759], ["H", "4e", 0.4961, 0.6951, 0.4826]], "relaxed_in": "r²SCAN", "starting_structure": "a measured one from the Crystallography Open Database"}, "values": {"electron_mass_mₑ": 0.79, "electron_masses_by_direction_mₑ": {"at 20° from the normal to the bc plane": 0.72, "along b": 0.76, "at 20° from c": 0.92}, "electron_density_of_states_mass_mₑ": 0.79, "effective_density_of_conduction_states_at_300_K_per_cm3": 1.8e+19, "conduction_bottom_at": "Γ", "distance_to_the_next_conduction_band_eV": 0.63, "hole_mass_mₑ": 0.86, "hole_masses_by_direction_mₑ": {"along [10−1]": 0.65, "at 21° from the normal to the bc plane": 0.72, "along b": 1.8}, "hole_density_of_states_mass_mₑ": 0.91, "effective_density_of_valence_states_at_300_K_per_cm3": 2.2e+19, "valence_top_at": "zone-boundary point k = (0.5, 0, 0)", "distance_to_the_next_valence_band_eV": 0.12}, "ground_state": {"method": "r²SCAN", "program": "dft", "energy_above_hull_meV_per_atom": 0, "magnetic_order": "none"}, "run_times": {"this_property": ["r²SCAN single point with band energies, 5 runs (56 atoms, 24 k-points): from 15 s (bands at 32 k-points) to 41 s (bands at 320 k-points) on 16 vCPUs (AMD EPYC), summing to 2.5 min.", "BoltzTraP2, band interpolation and Boltzmann transport (56 atoms, 3 bands, 435 irreducible k-points): 3 s on 4 vCPUs (Intel Xeon).", "Together these used 40 vCPU-minutes."]}}